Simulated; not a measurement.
{"formula": "SrMgSbF", "space_group": "P4/nmm", "property": "point defect", "of": {"defect": "Nd on Sr's site"}, "method": {"name": "HSE06 supercell at one k-point, with the atoms held where r²SCAN left them after a search in PBEsol, and corrected for its size, with the 4f electrons of Nd held in the core, as many as Nd³⁺ has", "program": "VASP 6.6.1, with our DFT code for the band gap and the permittivities, and pydefect 0.10.1 for the correction", "known_error": "This sort of defect wasn't checked systematically, but donors' levels deeper than 0.1 eV were 0.3 eV from measured ones on average, and anion vacancies' 0.5 eV; any level at which the 4f shell of Nd gains or loses an electron is missing, and so is any charge that needs one."}, "notes": ["Charges from +1 to −1 were calculated, in a supercell of 48 atoms whose images lie 10.0 Å apart. There, at one mean-value k-point, away from Γ, VASP relaxed eight defect structures with PBEsol, and then, with r²SCAN, the best at each charge that the defect held. A relaxation stops, often at its first step in the second functional, once it is predicted to gain under 4 meV more in the first or 8 meV in the second, and that gain is counted. One that runs out of steps may have up to 50 meV left. The size correction (after Kumagai and Oba) uses a static permittivity of 14.8 to 15.7 by axis.", "Only the nearest neighbours are listed, so longer bonds may be left out.", "The remaining notes are on the crystal's structure and ground state.", "The gap in r²SCAN is typically 20 to 30% too narrow, by our tests.", "With spin–orbit coupling a gap in r²SCAN is usually too narrow, so it needn't be nearer the real one than the gap without."], "caution": "Some of these results are doubtful; see the notes after them.", "values": {"host_band_gap_eV": 1.69, "stable_charges": [1, 0], "further_charges_may_be_stable": true, "transition_levels": [{"charges": "+1/0", "above_valence_band_eV": null, "below_conduction_band_eV": null}]}, "structure": {"origin_choice": 2, "cell": {"a": 4.467, "c": 9.442}, "sites": [["Sr", "2c", 0.25, 0.25, 0.3725], ["Mg", "2a", 0.75, 0.25, 0], ["Sb", "2c", 0.25, 0.25, 0.8121], ["F", "2b", 0.75, 0.25, 0.5]], "relaxed_in": "r²SCAN", "starting_structure": "a calculated one from the Alexandria database"}, "ground_state": {"method": "r²SCAN", "program": "our DFT code", "energy_above_hull_meV_per_atom": 24, "magnetic_order": "none"}, "notes_on_the_results": {"notes": ["VASP then ran HSE06 on three of the defect's structures and on the perfect cell, with the atoms held. Those are the states that were stable in r²SCAN or might become so, and the hybrid hasn't tested any other charge. The valence-band top is the perfect cell's highest level, moved by r²SCAN's step from its k-point to the true top, and the gap of 1.7 eV is HSE06's by our DFT code. These values leave out spin–orbit coupling, which narrows the ground state's gap by 0.17 eV.", "As the Fermi level rises through the gap, the defect's charge goes from +1 to 0. (+1/0) isn't settled: at a charge of 0, the study in r²SCAN, with self-interaction taken out, traps its electron, and the hybrid binds it less than that study does, and by under 0.6 eV if at all, on a structure from that study. It isn't known whether the defect can turn negative.", "Counting from the valence-band top, the study from r²SCAN's energies, in the same gap, has (+1/0) at 1.38 eV. That study's energy at a charge of 0 isn't plain r²SCAN's, whose self-interaction tends to spread a carrier. The trapped electron's energy is taken from its orbital, as calculated in the same structure without that carrier.", "At a charge of +1, it has 4 F at 2.40 Å, where Sr had 4 F at 2.54 Å.", "With self-interaction taken out, the study in r²SCAN traps an electron 0.31 eV from the conduction-band bottom, at a charge of 0. Methods can differ by half an eV or more on such a carrier, even on one structure.", "The 4f electrons of Nd are held in the core, so any band edge, level or trapping that they would bring is left out. At a charge of −1 the extra electrons spread widely from each of the search's usual starting structures that settled in PBEsol, whose conduction band lies too low. So three distorted starting structures were relaxed again at a k-point where that band lies 0.31 eV higher. None gave a settled structure with those electrons localised in the gap. A DX centre isn't ruled out.", "These further numbers aren't settled. A state at a charge of 0 isn't counted, since a carrier is bound less than in r²SCAN with its self-interaction taken out. If it is counted, then by HSE06's own states, at +1 and 0, (+1/0) lies 0.05 eV below the conduction-band bottom.", "No starting structure put a second electron into the first one's distortion, so a state with two may lie lower than any here, which would deepen its level or add one."]}, "run_times": {"this_property": ["Our DFT code, HSE06 single point with band energies (8 atoms, 75 k-points, bands at 3 k-points): 37 s on 16 vCPUs (AMD EPYC).", "Our DFT code, r²SCAN single point with band energies (8 atoms, 147 k-points, bands at 4 k-points): 7 s on 4 vCPUs (AMD EPYC).", "Our DFT code, r²SCAN DFPT Γ-point phonons, permittivity and Born charges with their ground state (8 atoms, 72 k-points, 200-point k-mesh for the density and further k-points of its own for the field's response): 53 s on 16 vCPUs (AMD EPYC).", "pydefect, finite-size charge corrections, 15 runs: 2 to 4 s each on 4 vCPUs (AMD EPYC), summing to 47 s.", "Its runs, timed or not, include those on the perfect crystal, and the semilocal search for the defect's structures."]}}